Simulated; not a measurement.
{"what": "Modifying a surface, as before an etch: O replaced by S, on bare amorphous HfO₂", "coverage": "6 exchanges in the cell, which is 5.0 per nm²", "series": "The coverage changes, through 1, 3, 6, 9 and 12 in the cell.", "method": "Plane-wave PAW DFT in our DFT code, with a smooth cutoff centred on 570 eV, a Γ-centred 2×2 mesh, a dipole correction, and Gaussian smearing of 0.02 eV, extrapolated to zero. Slabs and gases were relaxed in r²SCAN+rVV10. RPBE, rev-vdW-DF2 and HSE06 are single points on the r²SCAN+rVV10 structures and lattice, and of those only rev-vdW-DF2 has dispersion. The cell keeps the untreated lattice, so a modified layer can be strained. Energies have no zero-point, thermal or spin–orbit terms, and none is a barrier. Each slab's energy had a search for lower electronic states, spin-polarised ones included (a lighter one in HSE06). Each gas is the lowest of a few shapes, in each functional's own lowest spin, which needn't be the measured ground state.", "starting_surface": "Hf₂₈H₆O₅₉, over 119.5 Å². The slab was cut from a glass that the learned potential PET-MAD-S 1.6 quenched from the melt, and that r²SCAN+rVV10 relaxed to zero stress. Its lower part is held, and carries three split water molecules. That potential placed the water, and annealed the slab, and r²SCAN+rVV10 then chose among several forms. This is one patch of 1.2 nm² of one glass, whose sites differ from each other and from other patches'.", "search": "Basin hopping with short anneals, on the learned potentials PET-MAD-XS and PET-MAD-S (1.6), which have no spin, tried 6,854 structures, with the added atoms on the surface, in its bonds and beneath it. From the lowest, 200 more were tried on another learned potential. The surface's own atoms could move, but none was added or lost beyond the exchange, which fixes only the net composition. A structure didn't count if a molecule had come off, if two like added atoms had bonded, if one lay among the held atoms, or if it stood over 6 Å above the starting top. DFT calculated 17 of them and relaxed 12, with PET-MAD-S choosing the optimiser's steps. The lowest in this cell needn't be the real surface's form, nor one that it can reach.", "known_errors": "This surface's values haven't been checked against measurements. On elemental metals, r²SCAN+rVV10 overbound 14 measured adatoms by a mean 12% of their bonds (0.41 eV), and RPBE erred by 5%. Against nine measured enthalpies of reactions among main-group gases, the bare electronic energies were off by a mean 2% (0.16 eV) in r²SCAN+rVV10, 8% in RPBE, 5% in rev-vdW-DF2 and 2% in HSE06. Against four of tungsten's fluorides, which also lack spin–orbit coupling, r²SCAN+rVV10 overbound by a mean 7% (0.9 eV). Removal energies haven't been checked against measurements, and aren't etch rates. They can jump by several eV between coverages, with how well the hole heals. Of about 1,600 whose remaining atoms another calculation also reached, a fifth were over 10% lower with the rest in its lowest known form. RPBE's removal energies can be far below the others'. In one test each on Si, TiN and HfO₂, relaxing the slabs in RPBE at its own volume raised them by 1, 5 and 19% (up to 0.65 eV), which closed under a fifth of that difference. A second search, twice as hard and from another seed, ended over 0.05 eV a cell above or below the first in 3 of 78 plain overlayers, and in 33 of 76 rebuilt layers. Those 33 differed by a median 3% of the mean reaction energy (0.04 eV), and four by over 10%. On the same structures and one k-point, VASP differed from our DFT code by a mean 0.7% in both 173 reaction energies (0.01 eV) and 100 removal energies (0.03 eV). Lower structures can still have been missed. A rebuilt layer's shift of levels depends on the structure that its search ended in, which all the methods share. In 76 such layers a second search moved it by a mean 22% (0.24 eV) in r²SCAN+rVV10, and by up to 2 eV, with a change of sign. It moved 78 plain overlayers' shifts by a mean 4%, and seven of those by 0.05 to 0.5 eV.", "lowest_structure_in_r²SCAN+rVV10": "Back bonds broken in the cell, besides those of the atoms that were exchanged: 3. Added atoms that lie beneath a neighbour: 0. Atoms other than H, N, O, S and halogens that lie over 1.2 Å from the starting places that they best match: 1 Hf (up to 1.8 Å). New bonds among the surface's own atoms: 2 Hf–O.", "reaction_energies_eV (negative is downhill)": [{"reaction": "O(surface) + H₂S(g) → S(surface) + H₂O(g)", "mean_from_the_starting_surface": {"r²SCAN+rVV10": 0.14, "RPBE": 0.23, "rev-vdW-DF2": 0.19, "HSE06": 0.09}, "methods_on_its_sign": "they agree", "mean_from_3_to_6_in_the_cell": {"r²SCAN+rVV10": 0.44, "RPBE": 0.5, "rev-vdW-DF2": 0.46, "HSE06": 0.4}}, {"reaction": "O(surface) + 1/2 S₂(g) → S(surface) + 1/2 O₂(g)", "mean_from_the_starting_surface": {"r²SCAN+rVV10": 1.81, "RPBE": 1.82, "rev-vdW-DF2": 1.84, "HSE06": 1.76}, "methods_on_its_sign": "they agree"}], "the_modified_layer": {"about": "All in r²SCAN+rVV10, as means over each group. For the surface's own atoms, two numbers are the values before and after the modification. Bonds are judged by distance. A back bond joins two of the starting surface's atoms, other than H and terminal groups, and counts as broken once it's 25% longer or another atom has gone into it. ICOHP (more negative for a stronger covalent bond, and not a bond energy) and the bond order ICOBI come from our DFT code's own, still provisional projection, and compare only between bonds of the same elements. Bader's charges are left out where their basins are in doubt. Löwdin's depend on the projection, and show only trends.", "added_atoms": [{"atoms": "3 S, bonded to 3 Hf", "height_over_those_Å": 1.47, "Bader_charge_e": -1.17, "Löwdin_charge_e": -0.44, "S–Hf": {"length_Å": 2.589, "range_Å": [2.41, 2.92], "ICOHP_eV": -3.81, "ICOBI": 0.65}}, {"atoms": "3 S, bonded to 2 Hf", "height_over_those_Å": 1.49, "Bader_charge_e": -1.11, "Löwdin_charge_e": -0.45, "S–Hf": {"length_Å": 2.43, "range_Å": [2.3, 2.55], "ICOHP_eV": -5.32, "ICOBI": 1.01}}], "lowest_and_highest_added_atom_over_the_starting_top_Å": [-1.25, 0.74], "mean_distance_to_the_nearest_like_added_atom_Å": {"S": 3.45}, "the_surface's_atoms": [{"atoms": "4 Hf, bonded to 1 S of the added atoms", "rise_Å": -0.03, "Bader_charge_e": [2.67, 2.59], "change_of_Löwdin_charge_e": -0.12, "back_bonds_an_atom": {"before": 6.0, "kept": 5.0, "lost_in_the_exchange": 1.0, "new": {"O": 0.2}}, "kept_back_bonds": {"to": "O", "length_Å": [2.13, 2.128], "ICOHP_eV": [-4.58, -4.6], "ICOBI": [0.562, 0.565]}}, {"atoms": "4 Hf, bonded to 2 S of the added atoms", "rise_Å": -0.09, "Bader_charge_e": [2.67, 2.53], "change_of_Löwdin_charge_e": -0.26, "back_bonds_an_atom": {"before": 5.8, "kept": 3.8, "lost_in_the_exchange": 2.0, "new": {"O": 0.2}}, "kept_back_bonds": {"to": "O", "length_Å": [2.159, 2.092], "ICOHP_eV": [-4.42, -4.9], "ICOBI": [0.553, 0.609]}}, {"atoms": "1 Hf, bonded to 3 S of the added atoms", "rise_Å": 1.2, "Bader_charge_e": [2.67, 2.2], "change_of_Löwdin_charge_e": -0.5, "back_bonds_an_atom": {"before": 6.0, "kept": 1.0, "broken": 3.0, "lost_in_the_exchange": 2.0}, "kept_back_bonds": {"to": "O", "length_Å": [2.05, 1.953], "ICOHP_eV": [-5.8, -6.68], "ICOBI": [0.741, 0.921]}}], "broken_back_bonds_in_the_cell": 3}, "levels_eV": {"about": "The edges are the highest filled and lowest empty levels on the mesh, from the vacuum over the top face. The whole slab's are often states of its untreated back, so the upper half's take only levels with a third or more of their weight above about the starting slab's middle, and can jump by 1 eV or more as a level crosses that share. They are a thin slab's, which may be surface states, and aren't the bulk's ionisation energy or electron affinity.", "edges": {"r²SCAN+rVV10": {"before": {"whole_slab": [-7.07, -2.8], "upper_half": [-7.07, -2.8]}, "after": {"whole_slab": [-7.12, -3.76], "upper_half": [-7.12, -3.76]}}, "HSE06": {"before": {"whole_slab": [-7.76, -2.43], "upper_half": [-7.76, -2.43]}, "after": {"whole_slab": [-7.53, -3.4], "upper_half": [-7.53, -3.4]}}}, "rise_of_the_vacuum_level_over_the_held_atoms'_potential": {"r²SCAN+rVV10": 0.92, "RPBE": 0.94, "rev-vdW-DF2": 0.82, "HSE06": 0.93}}, "other_structures": {"others_that_r²SCAN+rVV10_relaxed_to_within_0.01_to_0.2_eV_a_cell": 2, "some_with_other_sites_or_bonds (which needn't be the next lowest)": [{"r²SCAN+rVV10_energy_above_this_one_eV_a_cell": 0.0, "added_atoms": "3 S bonded to 3 Hf; 2 S bonded to 2 Hf; 1 S bonded to 4 Hf. Broken bonds of the surface's own: 3. New ones: 2."}, {"r²SCAN+rVV10_energy_above_this_one_eV_a_cell": 0.28, "added_atoms": "3 S bonded to 2 Hf; 3 S bonded to 3 Hf. Broken bonds of the surface's own: 0."}]}, "structure": {"about": "Relaxed in r²SCAN+rVV10, in Cartesian Å, and without its 58 deepest atoms.", "cell": [[11.045, 0.0, 0.0], [-0.301, 10.819, 0.0], [0.0, 0.0, 31.0]], "added": ["S 2.92 6.87 13.88", "S 3.56 3.08 13.61", "S 6.56 6.11 13.34", "S 6.35 0.08 13.20", "S 0.86 8.80 12.47", "S 1.56 1.12 11.89"], "others": ["Hf 4.32 5.28 13.00", "Hf 4.79 1.57 11.94", "O 0.88 5.05 11.86", "O 9.48 6.79 11.59", "Hf 1.94 6.80 11.53", "O 9.47 10.52 11.29", "O 3.42 5.34 11.27", "Hf 7.80 0.25 11.24", "Hf 7.54 6.54 11.22", "Hf 2.03 3.47 11.16", "O 6.41 2.00 10.94", "O 7.87 8.63 10.87", "O 8.35 4.71 10.73", "Hf 10.02 8.60 10.73", "O 4.34 0.11 10.62", "Hf 10.34 5.14 10.60", "Hf 2.26 9.97 10.59", "O 3.85 2.83 10.57", "O 8.81 1.82 10.32", "O 2.96 8.07 10.25", "O 0.03 3.15 10.25", "Hf 10.70 1.10 10.02", "O 0.39 6.90 9.97", "O 0.41 9.89 9.72", "O 5.81 4.42 9.59", "O 6.64 10.46 9.58", "Hf 7.42 3.21 9.57", "O 6.70 6.89 9.42", "O 2.06 4.15 9.18"]}, "run_times": ["r²SCAN+rVV10 relaxation of the starting surface in our DFT code, with other functionals' single points (93 atoms): 1,091 s on 16 vCPUs (AMD EPYC).", "r²SCAN+rVV10 relaxations of a gas in our DFT code, with other functionals' single points, 4 runs (2 to 3 atoms): 143 to 800 s each on 8 vCPUs (AMD EPYC).", "relaxations with the treatment undone, on the learned potential PET-MAD-S (1.6): 273 s on 16 vCPUs (AMD EPYC).", "HSE06 single points in our DFT code, from r²SCAN+rVV10's states (93 atoms): 49 s on one H200.", "basin hopping on the learned potentials PET-MAD-XS and PET-MAD-S (1.6), 2 runs (93 atoms): 1,208 to 1,322 s each on 16 vCPUs (AMD EPYC, Intel Xeon).", "random changes to structures, with no calculation: 5 s on 4 vCPUs (Intel Xeon).", "relaxations with a learned potential, and not DFT (93 atoms): 17 s on one shared H100.", "r²SCAN+rVV10 relaxations of a coverage's candidates in our DFT code, with other functionals' single points (93 atoms): 6,646 s on 16 vCPUs (AMD EPYC 9755).", "HSE06 single points in our DFT code, from r²SCAN+rVV10's states (93 atoms): 3,158 s on 32 vCPUs (Intel Xeon)."]}